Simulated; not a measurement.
{"formula": "CuGa2AsS2", "space_group": "I-4m2", "property": "Seebeck coefficient against doping and temperature", "of": {"carriers": "holes"}, "method": {"name": "Boltzmann equation at a constant relaxation time, on r²SCAN's bands with spin–orbit coupling", "program": "The DFT code and BoltzTraP2 26.3.1", "known_error": "In our tests on 18 doped crystals with gaps under 1 eV in r²SCAN, it missed 76 measured coefficients by 24 μV/K in the median, and nine in ten by under 100. Our checks add no k-points between the lines that a note describes, so a value can occasionally be off by several times what they show, above all where many bands cross near an edge, as in a supercell."}, "notes": ["The undoped values hang on the gap, and the coefficient above all on the assumption that electrons and holes have the same relaxation time. At 300 K they hold only for a perfect crystal, since a real one's defects can outnumber so few carriers.", "Each mass is that of one parabolic band with as many holes and the same conductivity or Seebeck coefficient. Those are of the holes alone, and count the undoped crystal's own among them.", "The values without an axis are for grains of all orientations side by side.", "While one sign of carrier conducts, the coefficient depends on how the relaxation time changes with energy, and not on its length. The second set of values has scattering in proportion to the density of states, which in doped crystals missed measurements by more, nearly always falling short, and sometimes had the wrong sign.", "Doping only moves the Fermi level in the static crystal's bands, which is crude at 10²¹ per cm³. Phonon drag and polarons are left out, and whether the crystal can be so doped or so heated isn't calculated.", "The remaining notes are on the crystal's structure and ground state.", "r²SCAN puts Cu's and Ag's filled d levels too high, so such a compound's gap is typically 0.6 to 1.1 eV too narrow, and can close."], "caution": "Some of these results are doubtful; see the notes after them.", "structure": {"cell": {"a": 3.841, "c": 16.24}, "sites": [["Cu", "2a", 0, 0, 0], ["Ga", "4e", 0, 0, 0.3393], ["As", "2c", 0, 0.5, 0.25], ["S", "4f", 0, 0.5, 0.5782]], "relaxed_in": "r²SCAN", "starting_structure": "a calculated one, made by putting other elements into a structure from the Materials Project or the Crystallography Open Database and relaxing it with the learned potential PET-OMat"}, "values": {"net_doping_per_cm3": [1e+18, 1e+19, 1e+20, 1e+21], "seebeck_coefficient_microvolt_per_K": {"300 K": [547, 351, 174, 65], "600 K": [114, 450, 275, 118], "900 K": [-115, 167, 328, 160]}, "seebeck_coefficient_with_scattering_by_density_of_states_microvolt_per_K": {"300 K": [473, 281, 106, 20], "600 K": [-362, 0, 186, 50], "900 K": [-206, -260, 22, 83]}, "seebeck_coefficient_by_axis_microvolt_per_K": {"a": {"300 K": [544, 348, 171, 67], "600 K": [118, 451, 276, 125], "900 K": [-111, 175, 334, 168]}, "c": {"300 K": [554, 359, 183, 58], "600 K": [103, 448, 271, 97], "900 K": [-124, 144, 310, 132]}}, "conductivity_over_relaxation_time_1e18_per_ohm_m_s": {"300 K": [0.04, 0.4, 3.7, 29], "600 K": [0.077, 0.33, 3.2, 26], "900 K": [0.6, 0.51, 2.7, 23]}, "conductivity_over_relaxation_time_by_axis_1e18_per_ohm_m_s": {"a": {"300 K": [0.045, 0.44, 4.1, 31], "600 K": [0.084, 0.36, 3.4, 28], "900 K": [0.66, 0.56, 3.0, 26]}, "c": {"300 K": [0.031, 0.31, 3.0, 25], "600 K": [0.064, 0.27, 2.6, 21], "900 K": [0.49, 0.41, 2.1, 17]}}, "undoped_seebeck_coefficient_microvolt_per_K": {"300 K": -431, "600 K": -205, "900 K": -138}, "undoped_seebeck_coefficient_with_scattering_by_density_of_states_microvolt_per_K": {"300 K": -645, "600 K": -307, "900 K": -197}, "undoped_seebeck_coefficient_by_axis_microvolt_per_K": {"a": {"300 K": -424, "600 K": -203, "900 K": -136}, "c": {"300 K": -450, "600 K": -210, "900 K": -145}}, "undoped_conductivity_over_relaxation_time_1e18_per_ohm_m_s": {"300 K": 0.00079, "600 K": 0.1, "900 K": 0.65}, "undoped_conductivity_over_relaxation_time_by_axis_1e18_per_ohm_m_s": {"a": {"300 K": 0.00086, "600 K": 0.11, "900 K": 0.7}, "c": {"300 K": 0.00066, "600 K": 0.086, "900 K": 0.53}}, "undoped_carriers_of_each_sign_per_cm3": {"300 K": 3100000000000000.0, "600 K": 5.1e+17, "900 K": 3.9e+18}, "fermi_level_below_the_valence_band_top_eV": {"300 K": [-0.1, -0.04, 0.04, 0.18], "600 K": [-0.25, -0.14, -0.02, 0.16], "900 K": [-0.34, -0.27, -0.1, 0.12]}, "conductivity_mass_in_electron_masses": {"300 K": [0.7, 0.7, 0.76, 0.98], "600 K": [0.86, 0.87, 0.89, 1.1], "900 K": [1.0, 1.0, 1.1, 1.2]}, "seebeck_mass_in_electron_masses": {"300 K": [1.5, 1.5, 1.6, 2.2], "600 K": [1.9, 1.9, 1.9, 2.2], "900 K": [2.1, 2.1, 2.1, 2.2]}, "highest_power_factor_over_relaxation_time_1e10_W_per_m_K2_s": {"300 K": 13, "600 K": 36, "900 K": 58}, "doping_at_that_power_factor_per_cm3": {"300 K": 5e+20, "600 K": 7e+20, "900 K": 1e+21}, "seebeck_coefficient_at_that_power_factor_microvolt_per_K": {"300 K": 94, "600 K": 140, "900 K": 160}, "with_a_coefficient_of_at_least_100_microvolt_per_K": {"highest_power_factor_over_relaxation_time_1e10_W_per_m_K2_s": {"300 K": 13}, "doping_at_that_power_factor_per_cm3": {"300 K": 4e+20}, "seebeck_coefficient_at_that_power_factor_microvolt_per_K": {"300 K": 101}}, "gap_of_these_bands_eV": 0.4}, "ground_state": {"method": "r²SCAN", "program": "dft", "energy_above_hull_meV_per_atom": 39, "magnetic_order": "none"}, "notes_on_the_results": {"notes": ["The undoped crystal's own electrons and holes change the coefficient by 10 μV/K or more up to 10¹⁹ per cm³ at 600 K and up to 10¹⁹ at 900 K, and the second set's often at heavier doping and lower temperature too. Those values, of which some even have their sign reversed, hang on the gap, and on giving electrons and holes the same relaxation time. r²SCAN usually makes a gap too narrow. HSE06 gives these bands a gap of 1.14 eV.", "The bands have a gap of 0.40 eV, against a gap of 0.40 eV without spin–orbit coupling.", "Within 0.3 eV of their top, the valence bands have maxima at Γ (one valley, shared by 2 bands) and at Γ (one valley, 0.15 eV lower).", "The sums count the calculated bands' states within 1.2 eV of the band edges, with BoltzTraP2's limit on the Fermi function's argument (fd._FD_XMAX) set to 60. For the second set, our script finds the mean squared velocity at each energy in bins of 0.005 meV, on up to eight randomly shifted k-meshes.", "BoltzTraP2 interpolated the bands from 468 k-points that symmetry leaves distinct, and misses further points near the edges by about 1 meV. The crystal's lattice planes lie up to 8.1 Å apart, so each k-point near a band edge was put on a line of 16 across the zone, at right angles to those planes. As a check, the sums were repeated with lines of half as many, and with a Fourier series that is smoother from one line to the next, each time with other random shifts. That changes the given tables of Seebeck coefficients and conductivities by 2% or less, with a coefficient's size taken as at least 86 μV/K and at most 500.", "The highest power factor is sought among the dopings of 10¹⁷ to 10²¹ per cm³ that give the coefficient the carriers' own sign, and leave the Fermi level within 0.5 eV of the gap. At 900 K it is still rising at one of those limits. At 300 K its coefficient is under 100 μV/K in size, so the carriers' own conduction of heat would leave a poor thermoelectric."]}, "run_times": {"this_property": ["r²SCAN+SOC single point with band energies, 3 runs (6 atoms, 144 k-points): from 13 s (bands at 48 k-points) to 17 s (bands at 90 k-points) on 16 vCPUs (AMD EPYC), summing to 44 s.", "r²SCAN+SOC single point with band energies, 3 runs (6 atoms, 144 k-points): from 19 s (bands at 7 k-points) to 88 s (bands at 140 k-points) on 4 vCPUs, summing to 2.7 min.", "BoltzTraP2, band interpolation and Boltzmann transport, 3 runs (6 atoms, 8 bands): from 18 s (468 irreducible k-points) to 32 s (364 irreducible k-points) on 4 vCPUs (AMD EPYC), summing to 80 s.", "BoltzTraP2, band interpolation and search for valleys (6 atoms, 8 bands, 194 irreducible k-points): 17 s on 4 vCPUs (AMD EPYC).", "Together these used 29 vCPU-minutes."]}}